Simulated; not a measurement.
{"formula": "BaCaAg", "space_group": "P2_1/c", "property": "surface energy and work function", "of": {"face": "(0 1 0)", "termination": "Ca, with Ba at 0.18 Å beneath it as cut"}, "method": {"name": "r²SCAN on a slab", "program": "dft", "known_error": "In our r²SCAN tests, work functions were 0.2 eV too low on average and up to 0.7 (37 faces of 16 crystals), and five elements' mean surface energies within 21% of measurement; compounds' are untested."}, "notes": ["The slab was started in the crystal's magnetic order, and no other was tried at the face.", "The surface stress is rough: in our test on one face of a metal, it went from 0.8 to 1.9 N/m with the mesh and the thickness.", "The cut breaks 9.0 Ba–Ag (3.49 to 3.85 Å), 9.0 Ba–Ca (4.09 to 4.39 Å), 3.0 Ba–Ba (4.25 Å), 3.0 Ca–Ag (3.16 Å) and 3.0 Ca–Ca (3.89 Å) bonds per nm², for the two new faces together.", "The slab is bare and stoichiometric. A learned potential (PET-OMat) chose its cut and starting positions, from which r²SCAN relaxed it. A reconstruction may have been missed, and no other thickness was tried."], "caution": "The crystal's structure or ground state is in some doubt; see the notes after the results.", "values": {"surface_energy_J_per_m2": 0.51, "work_function_eV": 2.5, "tensile_surface_stress_averaged_over_directions_N_per_m": 0.2, "outer_atoms_move_out_from_slab_middle_A": {"Ca": -0.14}}, "structure": {"cell": {"a": 8.197, "b": 6.869, "c": 8.582, "beta": 108.82}, "sites": [["Ba", "4e", 0.1428, 0.1231, 0.3614], ["Ca", "4e", 0.4231, 0.6497, 0.3061], ["Ag", "4e", 0.1774, 0.5954, 0.5197]], "relaxed_in": "r²SCAN", "starting_structure": "a calculated one from the Alexandria database", "slab": {"atoms": 24, "thickness_A": 13.7, "surface_cell": {"a": 8.2, "b": 8.58, "gamma": 108.8}}}, "ground_state": {"method": "r²SCAN", "program": "dft", "energy_above_hull_meV_per_atom": 32, "magnetic_order": "none"}, "notes_on_the_results": {"notes": ["Another cut of this face gives 0.47 J/m².", "The remaining notes are on the crystal's structure and ground state.", "No moments are counted, by the atomic spheres and the net moment, but the run that gives the ground state's energy is spin-polarised, which the real crystal may not be. Its spin density's absolute value adds up to 0.17 μB per atom. Other results here may be for a state without spin."]}, "run_times": {"this_property": ["The learned potential PET-OMat, first guess at the structure, which DFT may not use (12 atoms): 15 s on 4 vCPUs (AMD EPYC).", "The learned potential PET-OMat, screening and relaxations of candidate slabs, 3 runs (at most 96 atoms): from 27 s (1 face) to 4.0 min (16 faces) on 16 vCPUs, summing to 5.2 min.", "r²SCAN relaxation in a fixed cell, 5 runs (24 atoms, spin-polarised, cell with vacuum): from 4.7 min (30 k-points, 4 steps) to 17 min (25 k-points, 4 steps) on 16 vCPUs (Intel Xeon), summing to 63 min.", "r²SCAN single point, 8 runs (spin-polarised): from 2.3 min (12 atoms, 448 k-points) to 12 min (24 atoms, 49 k-points, cell with vacuum) on 16 vCPUs, summing to 44 min.", "Together these used 30 vCPU-hours.", "These runs were for 5 cuts of its faces together."]}}